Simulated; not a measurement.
{"formula": "Ta5Nb2", "space_group": "I4/mmm", "property": "electric field gradients and quadrupole couplings", "method": {"name": "r²SCAN", "program": "dft", "known_error": "In our tests on 74 crystals, 83 quadrupole couplings of various elements lay typically 10% from the measured ones, and within 25% four times in five, though small ones can be far off."}, "notes": ["The gradients are for atoms at rest. Vzz is the tensor's principal value of largest size. A coupling is the size of eQVzz/h, for the isotope's tabulated quadrupole moment Q (Stone, IAEA, INDC(NDS)-0833, 2021). A site's number counts its element's sites in the structure's order.", "Spin–orbit coupling is left out, which can move the gradients at and beside Ta. In our tests it moved some heavy elements' by next to nothing, and Bi's in Bi₂Se₃ by over half."], "caution": "Some of these results are doubtful; see the notes after them.", "values": {"sites": {"Ta1": {"Vzz_1e21_V_per_m2": 0.47, "asymmetry": 0.0, "isotope": "181Ta", "quadrupole_coupling_size_MHz": 36.4, "highest_NQR_line_MHz": 7.8}, "Ta2": {"Vzz_1e21_V_per_m2": 1.15, "asymmetry": 0.0, "isotope": "181Ta", "quadrupole_coupling_size_MHz": 88.1, "highest_NQR_line_MHz": 18.9}, "Ta3": {"Vzz_1e21_V_per_m2": 0.62, "asymmetry": 0.0, "isotope": "181Ta", "quadrupole_coupling_size_MHz": 47.5, "highest_NQR_line_MHz": 10.2}, "Nb": {"Vzz_1e21_V_per_m2": -1.23, "asymmetry": 0.0, "Vzz_axis": "along c", "isotope": "93Nb", "quadrupole_coupling_size_MHz": 9.55, "highest_NQR_line_MHz": 1.59}}}, "structure": {"cell": {"a": 3.306, "c": 23.092}, "sites": [["Ta", "2a", 0, 0, 0], ["Ta", "4e", 0, 0, 0.1432], ["Ta", "4e", 0, 0, 0.4286], ["Nb", "4e", 0, 0, 0.2853]], "relaxed_in": "r²SCAN", "starting_structure": "a calculated one from the Alexandria database"}, "ground_state": {"method": "r²SCAN", "program": "dft", "energy_above_hull_meV_per_atom": 6, "magnetic_order": "none"}, "notes_on_the_results": {"notes": ["By Löwdin's projections, Nb's d orbitals hold 4.42 electrons, and dxy + dx²−y² − (dxz + dyz)/2 − dz² is +0.02, with z along the axis of Vzz. These counts move charge from anions to cations, so they compare only between sites with like neighbours, and to about 0.03 electron. A positive imbalance makes Vzz more positive, but uneven p orbitals, which aren't counted, often outweigh it.", "At Ta1, Ta2 and Ta3, a coarser mesh of k-points may change the gradient by up to a quarter, or by 0.04 × 10²¹ V/m² where it is small."]}, "run_times": {"this_property": ["r²SCAN single point with electric field gradients (7 atoms, 3,125 k-points): 8 s on 16 vCPUs (AMD EPYC).", "r²SCAN single point with electric field gradients (7 atoms, 1,600 k-points): 19 s on 4 vCPUs (AMD EPYC).", "r²SCAN single point (7 atoms, 675 k-points): 14 s on 4 vCPUs (AMD EPYC).", "Together these used 4.3 vCPU-minutes."]}}